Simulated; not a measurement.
{"formula": "Ba2SrZn2", "space_group": "Cmmm", "property": "Bader charges", "method": {"name": "r²SCAN, with Bader's analysis of the density", "program": "our DFT code", "known_error": "In our tests on over 100 crystals, our DFT code's and VASP's mean charges of an element differed by 0.01 e in the median, and by about 0.3 e at most, in perchlorates, where our DFT code's match a calculation with all the electrons."}, "notes": ["A Bader charge is not an oxidation state: in a salt it's usually smaller, and in an alloy it also counts how the atoms share the space.", "Our own script averages the atoms' charges, and gives any maximum of the density on a bond between two like atoms of a non-metal or metalloid to those atoms.", "Electrons between the atoms, as in an electride, count as an atom's unless the density has a maximum there."], "caution": "The crystal's structure or ground state is in some doubt; see the notes after the results.", "structure": {"cell": {"a": 4.535, "b": 20.758, "c": 4.435}, "sites": [["Ba", "4i", 0, 0.15, 0], ["Sr", "2c", 0.5, 0, 0.5], ["Zn", "4j", 0, 0.2797, 0.5]], "relaxed_in": "r²SCAN", "starting_structure": "a calculated one from the Alexandria database"}, "values": {"mean_charges_e": {"Ba": 0.98, "Sr": -0.04, "Zn": -0.96}, "mean_basin_volumes_Å3": {"Ba": 37.2, "Sr": 62.7, "Zn": 35.8}}, "ground_state": {"method": "r²SCAN", "program": "our DFT code", "energy_above_hull_meV_per_atom": 54, "magnetic_order": "none"}, "notes_on_the_results": {"notes": ["The remaining notes are on the crystal's structure and ground state.", "The crystal's relaxation moved far from the starting structure."]}, "run_times": {"this_property": ["Our DFT code, r²SCAN single point with Bader charges (5 atoms, 432 k-points): 25 s on 4 vCPUs (Intel Xeon)."]}}